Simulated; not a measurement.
{"formula": "Na2CdBr4", "space_group": "Cmmm", "property": "refractive index and optical absorption", "method": {"name": "r²SCAN+rVV10 by independent particles, moved to HSE06's gap, without excitons, local fields, phonons or spin–orbit coupling", "program": "dft", "known_error": "In our tests on 54 crystals with direct gaps over 1.2 eV, it missed the refractive index measured below the gap by 3% on average, while Abbe numbers were about a quarter too high, and absorption near the edge was often only half the measured."}, "notes": ["The onsets rest on HSE06's gap, which is too narrow in such halides, and leave out excitons, which lower a real edge and so take back part of that error. In our tests on five, that gap lay from 1.5 eV under the measured edge of absorption to 0.3 above it.", "The remaining notes are on the crystal's structure and ground state.", "The gap of a halide in r²SCAN+rVV10 is typically 25 to 35% too narrow, by our tests."], "caution": "Some of these results are doubtful; see the notes after them.", "values": {"refractive_index_at_long_wavelengths": 1.8, "electronic_permittivity": 3.22, "refractive_index_at_589_nm": 1.83, "refractive_index_at_589_nm_by_polarisation": {"along a": 1.82, "along b": 1.83, "along c": 1.85}, "birefringence_at_long_wavelengths": 0.021, "birefringence_at_589_nm": 0.024, "abbe_number": 29, "onset_of_direct_absorption_at_1_per_μm_eV": 4.6, "onset_above_band_gap_eV": 0.22, "onset_of_direct_absorption_at_10_per_μm_eV": 5.24, "direct_absorption_at_589_nm_per_μm": 0, "efficiency_of_an_ideal_solar_cell_0.5_μm_thick_by_direct_absorption_percent": 0.0}, "structure": {"cell": {"a": 8.31, "b": 11.697, "c": 4.069}, "sites": [["Na", "4e", 0.25, 0.25, 0], ["Cd", "2c", 0.5, 0, 0.5], ["Br", "4g", 0.2673, 0, 0], ["Br", "4j", 0, 0.2618, 0.5]], "relaxed_in": "r²SCAN+rVV10", "starting_structure": "a calculated one, made by putting other elements into a structure from the Materials Project or the Crystallography Open Database and relaxing it with the learned potential PET-OMat"}, "ground_state": {"method": "r²SCAN+rVV10", "program": "dft", "energy_above_hull_meV_per_atom": 5, "magnetic_order": "none"}, "notes_on_the_results": {"notes": ["Every transition is moved up by 0.64 eV, which makes the least direct gap 4.39 eV, as in HSE06. That is also its band gap, to within 0.02 eV.", "The transition across r²SCAN+rVV10's least direct gap, at Γ, is forbidden or nearly so: its Kane energy 2|p|²/m is under 0.01 eV. The first transition at that point whose mean Kane energy is 1 eV or more lies 0.21 eV higher.", "The polarisations' onsets lie close together: their spread, from where one reaches 1 per μm to where all do, is 0.04 eV.", "Up to 11 eV, the mean ε₂, smoothed by 0.1 eV, has peaks of 2.6 at 6.3 eV, 5.0 at 7.5 eV and 5.1 at 10.2 eV.", "Spin–orbit coupling, which is left out, narrows the least direct gap by 0.11 eV, and may move the onsets by as much."]}, "run_times": {"this_property": ["HSE06 single point with band energies (7 atoms, 45 k-points, bands at 6 k-points): 18 s on 16 vCPUs (Intel Xeon).", "r²SCAN+rVV10 single point with independent-particle optics (7 atoms, 105 k-points, 69 bands, k·p interpolation between the k-points): 14 s on 4 vCPUs (AMD EPYC).", "r²SCAN+rVV10 single point with independent-particle optics (7 atoms, 105 k-points, 1 k-point for the optics, 18 empty bands): 16 s on 4 vCPUs (Intel Xeon).", "Together these used 6.8 vCPU-minutes."]}}